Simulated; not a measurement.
{"formula": "CeB4", "space_group": "P4/mbm", "property": "the formation energy and the cohesive energy", "method": {"name": "the RPA on formation and cohesion, starting from the crystal as relaxed in r²SCAN", "program": "VASP 6.6.1", "as_run": ["VASP calculated the energy by the RPA, with exact exchange, on r²SCAN's orbitals, for the structure that r²SCAN relaxed, and moved no atom."], "by_quantity": ["formation energy: RPA"], "in_general": "Exact exchange plus correlation in the random-phase approximation (RPA), on r²SCAN's orbitals, for the relaxed crystal, its elements and most free atoms, without vibrations. It takes metals and magnets. In our tests it missed 41 measured formation enthalpies by 0.05 eV per atom on average, and r²SCAN by 0.07. Twelve light insulators' cohesive energies were 0.1 to 0.4 eV per atom below the measurements in Goldzak et al. (2022). VASP gives the exchange and correlation energies. In a second check, our DFT code repeats them for the crystal and most elements, but no free atom. Our own scripts combine and extrapolate runs with several cutoffs, k-meshes, boxes and frozen cores.", "caveats": ["The error is judged from the changes with the k-mesh and from tests against a second program. It leaves out the RPA's own error.", "The RPA's orbitals, r²SCAN's and not PBEsol's, were chosen here partly because they matched measured energies and volumes slightly better, in tests that may have included this crystal."]}, "notes": ["VASP calculated the energy by the RPA, with exact exchange, on r²SCAN's orbitals, for the structure that r²SCAN relaxed, and moved no atom.", "The error is judged from the changes with the k-mesh and from tests against a second program. It leaves out the RPA's own error. Between two forms of one formula the elements cancel, which usually leaves an error of 0.01 to 0.025 eV per atom. The calculations went as far as 36 k-points for CeB₄, with reduced cutoffs on the finest mesh."], "values": {"formation_energy_by_the_RPA_in_eV_per_atom": -0.64, "cohesive_energy_by_the_RPA_in_eV_per_atom": null}, "structure": {"cell": {"a": 7.178, "c": 4.076}, "sites": [["Ce", "4g", 0.1866, 0.6866, 0], ["B", "4e", 0, 0, 0.2021], ["B", "4h", 0.4116, 0.9116, 0.5], ["B", "8j", 0.0386, 0.1756, 0.5]], "relaxed_in": "r²SCAN", "starting_structure": "a measured one from the Crystallography Open Database"}, "notes_on_the_results": {"notes": ["Formation energy by the RPA: −0.64 ± 0.03 eV per atom, from fcc Ce (space group Fm-3m) and α-rhombohedral B (space group R-3m), whose energies were found beforehand. Solid Ce and B are as r²SCAN+rVV10 relaxed them.", "r²SCAN itself gives a formation energy of −0.666 eV per atom.", "There is no cohesive energy by the RPA, since this set-up has no energy for a free atom of Ce. r²SCAN itself gives a cohesive energy of 6.41 eV per atom.", "CeB₄ was run without spin, as is any gapless alloy with at most 0.5 μB on an atom and a net 0.15 per atom, and the error has no allowance for its moments."], "on_the_method": {"uncertainty_of_the_calculation": {"formation energy": "0.03 eV per atom"}}}, "run_times": {"this_calculation": ["Choice of k-meshes: 1 s on 4 vCPUs (AMD EPYC).", "VASP, r²SCAN ground state (20 atoms, 1,296 k-points): 23 min on 16 vCPUs (AMD EPYC).", "VASP, RPA@r²SCAN total energy with its ground state (20 atoms, 4 k-points, 400 eV cutoff, all bands, 267 eV response cutoff): 36 min on 32 vCPUs (AMD EPYC).", "VASP, RPA@r²SCAN total energy at reduced cutoffs with its ground state (20 atoms, 4 k-points, 320 eV cutoff, bands to 220 eV, 150 eV response cutoff): 8.5 min on 16 vCPUs (AMD EPYC).", "VASP, RPA@r²SCAN total energy at reduced cutoffs with its ground state, 2 runs (20 atoms, 320 eV cutoff, bands to 220 eV, 150 eV response cutoff): 14 min (12 k-points) and 80 min (36 k-points) on 32 vCPUs (AMD EPYC).", "Together these used 78 vCPU-hours."]}}